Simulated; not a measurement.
{"formula": "La2Zn2Al", "space_group": "C2/m", "property": "electric field gradients and quadrupole couplings", "method": {"name": "r²SCAN", "program": "dft", "known_error": "In our tests on 74 crystals, 83 quadrupole couplings of various elements lay typically 10% from the measured ones, and within 25% four times in five, though small ones can be far off."}, "notes": ["The gradients are for atoms at rest. Vzz is the tensor's principal value of largest size. A coupling is the size of eQVzz/h, for the isotope's tabulated quadrupole moment Q (Stone, IAEA, INDC(NDS)-0833, 2021). A site's number counts its element's sites in the structure's order."], "caution": "Some of these results are doubtful; see the notes after them.", "structure": {"cell": {"a": 10.853, "b": 4.672, "c": 11.201, "beta": 119.06}, "sites": [["La", "4i", 0.0198, 0, 0.3361], ["La", "4i", 0.2034, 0, 0.1103], ["Zn", "4i", 0.3597, 0, 0.4464], ["Zn", "4i", 0.4988, 0, 0.113], ["Al", "4i", 0.2742, 0, 0.651]], "relaxed_in": "r²SCAN", "starting_structure": "a calculated one from the Alexandria database"}, "values": {"sites": {"La1": {"Vzz_1e21_V_per_m2": 9.23, "asymmetry": 0.15, "isotope": "139La", "quadrupole_coupling_size_MHz": 46.0, "highest_NQR_line_MHz": 9.84}, "La2": {"Vzz_1e21_V_per_m2": 8.99, "asymmetry": 0.1, "isotope": "139La", "quadrupole_coupling_size_MHz": 44.8, "highest_NQR_line_MHz": 9.59}, "Zn1": {"Vzz_1e21_V_per_m2": 1.21, "asymmetry": 0.02, "isotope": "67Zn", "quadrupole_coupling_size_MHz": 3.58, "highest_NQR_line_MHz": 1.07}, "Zn2": {"Vzz_1e21_V_per_m2": 3.5, "asymmetry": 0.66, "isotope": "67Zn", "quadrupole_coupling_size_MHz": 10.3, "highest_NQR_line_MHz": 2.89}, "Al": {"Vzz_1e21_V_per_m2": 0.63, "asymmetry": 0.84, "Vzz_axis": "along c", "isotope": "27Al", "quadrupole_coupling_size_MHz": 2.25, "highest_NQR_line_MHz": 0.609}}}, "ground_state": {"method": "r²SCAN", "program": "dft", "energy_above_hull_meV_per_atom": 28, "magnetic_order": "none"}, "notes_on_the_results": {"notes": ["By Löwdin's projections, Al's p orbital along the axis of Vzz holds 0.93 electrons, and the two across it 0.96 each on average. These counts move charge from anions to cations, so they compare only between sites with like neighbours, and to about 0.03 electron. In our tests an imbalance of under 0.2 electron followed the gradient poorly.", "At La1, La2, Zn1 and Zn2, a coarser mesh of k-points may change the gradient by up to a quarter, or by 0.04 × 10²¹ V/m² where it is small.", "Where the asymmetry is near 1, Vzz's sign and axis say little."]}, "run_times": {"this_property": ["r²SCAN single point with electric field gradients, 2 runs (10 atoms): 25 s (882 k-points) and 39 s (1,920 k-points) on 16 vCPUs (AMD EPYC).", "r²SCAN single point (10 atoms, 450 k-points): 15 s on 16 vCPUs (AMD EPYC).", "Together these used 21 vCPU-minutes."]}}